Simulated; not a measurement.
{"formula": "Ca2Rh4SnSb3", "space_group": "P-4m2", "property": "relaxed structure and formation energy", "method": {"name": "r²SCAN", "program": "dft", "known_error": "On compounds other than oxides and halides in our tests, it missed measured formation enthalpies by 0.06 eV per atom and volumes by 1.6% on average. Its competing phases and elements may have used any of our builds. Put on one zero, their energies agreed within 0.13 meV per atom in nine of ten, but about one magnetic run in fifty ended in another state."}, "notes": ["A learned potential took the relaxation's first steps, and DFT finished it. No distortion of lower symmetry was looked for, except any that an order of spins or orbitals brings, so the crystal may be unstable against one.", "The values with spin–orbit coupling rest on a further run, with no atom moved. All the others leave it out.", "The hull is built from a list of measured and predicted phases of these elements, in the same method. Most of those were relaxed by a learned potential and then loosely by DFT, which in a few left the potential's cell as it was.", "In our tests the cohesive energies of 22 transition metals missed by 0.4 eV per atom on average, and a compound carries its elements' errors in proportion.", "The states at the Fermi level are averaged over about 0.1 eV.", "A label such as Rh1 counts that element's sites, in the structure's order.", "Our list of phases has no other structure of this formula, so none was compared.", "r²SCAN puts grey tin, the reference for Sn, about 0.1 eV per atom too far below white tin, the metal (against the real difference in Mehl et al., arXiv:2010.07168). So a metal's formation energy can be about 0.1 eV too high for each Sn atom, as our fit to measured intermetallics also finds, with a wide scatter. That changes its energy above the hull only where elemental Sn is a competing phase."], "values": {"formation_energy_eV_per_atom": -0.74, "energy_above_hull_meV_per_atom": 40, "cohesive_energy_eV_per_atom": 4.42, "band_gap_eV": 0.0, "states_at_fermi_level_per_eV_per_atom": 0.49, "unenhanced_sommerfeld_coefficient_mJ_per_K2_per_mol_of_atoms": 1.15, "density_g_per_cm3": 7.69, "volume_Å3_per_atom": 21.08, "magnetic_order": "none", "formation_energy_with_spin_orbit_eV_per_atom": -0.735, "band_gap_with_spin_orbit_eV": 0.0, "states_at_fermi_level_with_spin_orbit_per_eV_per_atom": 0.49, "dimensions_of_bonding": 3, "is_polar": false, "nearest_neighbours_Å": {"Rh–Sb": 2.56, "Rh–Sn": 2.63, "Ca–Sb": 3.35}, "neighbours": {"Ca": "6 Sb (4 at 3.35 and 2 at 3.52 Å), 8 Rh (4 at 3.37 and 4 at 3.48 Å) and 2 Sn at 3.52 Å [1 more Sb at 4.14 Å]", "Rh1 and Rh2": "4 Sb at 2.63 Å, 4 Rh at 3.11 Å and 4 Ca at 3.48 Å", "Rh3": "3 Sb (1 at 2.56 and 2 at 2.63 Å), 2 Sn at 2.63 Å and 4 Ca at 3.37 Å", "Sn": "4 Rh at 2.63 Å, 4 Sb at 3.11 Å and 4 Ca at 3.52 Å [distorted cuboctahedron]", "Sb1": "4 Rh at 2.63 Å, 4 Sn at 3.11 Å and 4 Ca at 3.52 Å [distorted cuboctahedron]", "Sb2": "5 Rh (1 at 2.56 and 4 at 2.63 Å) and 4 Ca at 3.35 Å"}, "lowest_mixture_of_other_formulas": [{"formula": "Ca4Rh7Sb6", "space_group": "Im-3m", "share_of_atoms": 0.695, "formation_energy_eV_per_atom": -0.829, "structure_is_from": "Alexandria"}, {"formula": "Rh2SnSb", "space_group": "Pmc2_1", "share_of_atoms": 0.142, "formation_energy_eV_per_atom": -0.556, "structure_is_from": "OQMD"}, {"formula": "CaRh4Sn6", "space_group": "I-42m", "share_of_atoms": 0.118, "formation_energy_eV_per_atom": -0.597, "structure_is_from": "OQMD"}, {"formula": "Ca4Sb3", "space_group": "Pbam", "share_of_atoms": 0.045, "formation_energy_eV_per_atom": -1.208, "structure_is_by_analogy": true}], "energy_above_that_mixture_meV_per_atom": 40}, "structure": {"cell": {"a": 4.4, "c": 10.888}, "sites": [["Ca", "2g", 0, 0.5, 0.2475], ["Rh", "1a", 0, 0, 0], ["Rh", "1b", 0.5, 0.5, 0], ["Rh", "2g", 0, 0.5, 0.6326], ["Sn", "1c", 0.5, 0.5, 0.5], ["Sb", "1d", 0, 0, 0.5], ["Sb", "2g", 0, 0.5, 0.8677]], "relaxed_in": "r²SCAN", "before_relaxation": {"source": "a calculated one from the Alexandria database", "space_group": "P-4m2", "cell": {"a": 4.417, "c": 11.034}, "sites": [["Ca", "2g", 0, 0.5, 0.2473], ["Rh", "1a", 0, 0, 0], ["Rh", "1b", 0.5, 0.5, 0], ["Rh", "2g", 0, 0.5, 0.634], ["Sn", "1c", 0.5, 0.5, 0.5], ["Sb", "1d", 0, 0, 0.5], ["Sb", "2g", 0, 0.5, 0.8676]]}}, "notes_on_the_results": {"notes": ["The formation energy is relative to fcc Ca, fcc Rh, grey Sn and rhombohedral Sb.", "No lower state came from starting with parallel or opposed spins. The first, coarse run had moments, which died in the relaxation."]}, "run_times": {"relaxation_and_ground_state": ["The learned potential PET-MAD, first guess at the structure, which DFT may not use (10 atoms): 22 s on 4 vCPUs (AMD EPYC).", "r²SCAN single point, 8 runs: from 13 s (10 atoms, 144 k-points, light settings) to 53 s (20 atoms, 72 k-points, spin-polarised, light settings) on 4 vCPUs (AMD EPYC), summing to 3.1 min.", "r²SCAN single point, 2 runs (20 atoms, 72 k-points, spin-polarised, light settings): 24 to 25 s each on 16 vCPUs (AMD EPYC).", "r²SCAN relaxation, 3 runs (10 atoms): from 15 s (384 k-points, 4 steps) to 22 s (196 k-points, spin-polarised, 5 steps) on 16 vCPUs (AMD EPYC), summing to 58 s.", "r²SCAN single point with band energies (10 atoms, 256 k-points, bands at 121 k-points): 20 s on 16 vCPUs (AMD EPYC).", "r²SCAN single point with density of states (10 atoms, 147 k-points, 1,176-point k-mesh for the density of states): 18 s on 16 vCPUs (AMD EPYC).", "r²SCAN+SOC single point with density of states (10 atoms, 147 k-points, 1,176-point k-mesh for the density of states): 47 s on 16 vCPUs (AMD EPYC).", "Together these used 65 vCPU-minutes."]}}